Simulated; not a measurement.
{"formula": "Ba4InTe5", "space_group": "I4", "property": "refractive index and optical absorption", "method": {"name": "r²SCAN+rVV10 by independent particles, moved to HSE06's gap, without excitons, local fields, phonons or spin–orbit coupling", "program": "dft", "known_error": "We have no test on magnets, and in our tests on 54 other crystals with direct gaps over 1.2 eV, it missed the refractive index measured below the gap by 3% on average."}, "notes": ["In a magnet one shift for all transitions is crude, and those within an ion's own shell, which colour many such crystals, are missing. If p, d or f levels of Te form a band edge, spin–orbit coupling mixes them, which can brighten a weak or forbidden transition, though not one that parity forbids.", "Spin–orbit coupling, which is left out, narrows the band gap by an estimated 0.05 eV, and may move the onsets by as much.", "The onsets share the error of HSE06's gap. We have no test on such magnets, and in our tests on 44 magnetic insulators of 3d metals HSE06 missed the measured gap by 0.7 eV on average.", "The remaining notes are on the crystal's structure and ground state.", "r²SCAN+rVV10 can choose the wrong magnetic order, or give one to a crystal that really has none."], "caution": "Some of these results are doubtful; see the notes after them.", "values": {"refractive_index_at_long_wavelengths": 2.99, "electronic_permittivity": 8.91, "refractive_index_at_589_nm": 2.61, "refractive_index_at_589_nm_by_polarisation": {"across c": 2.73, "along c": 2.36}, "birefringence_at_long_wavelengths": 0.795, "birefringence_at_589_nm": 0.377, "abbe_number": null, "onset_of_direct_absorption_at_1_per_μm_eV": 0.58, "onset_above_band_gap_eV": 0.13, "onset_of_direct_absorption_at_10_per_μm_eV": 0.59, "direct_absorption_at_589_nm_per_μm": 7.8, "efficiency_of_an_ideal_solar_cell_0.5_μm_thick_by_direct_absorption_percent": 7.8}, "structure": {"cell": {"a": 10.897, "c": 6.958}, "sites": [["Ba", "8c", 0.0974, 0.3, 0], ["In", "2a", 0, 0, 0.4606], ["Te", "2a", 0, 0, 0.0353], ["Te", "8c", 0.0958, 0.2869, 0.5004]], "relaxed_in": "r²SCAN+rVV10", "starting_structure": "a calculated one from the Alexandria database"}, "ground_state": {"method": "r²SCAN+rVV10", "program": "dft", "energy_above_hull_meV_per_atom": 96, "magnetic_order": "antiferromagnetic"}, "notes_on_the_results": {"notes": ["Every transition is moved up by 0.23 eV, which makes the least direct gap 0.58 eV, as in HSE06. The band gap in HSE06 is 0.46 eV, and without phonons nothing is absorbed between the two.", "The transition across r²SCAN+rVV10's least direct gap is weak: its Kane energy 2|p|²/m is 0.09 eV, as a mean over polarisations (0.03 across c and 0.21 along c). The first transition at that point whose mean Kane energy is 1 eV or more lies 3.04 eV higher. But absorption is strong just above that gap, so the transition across the least direct gap doesn't describe the edge.", "Up to 8 eV, the mean ε₂, smoothed by 0.1 eV, has peaks of 3.0 at 1.9 eV and 11 at 4.9 eV.", "Light of 589 nm lies above the direct gap, so the index there is the real part of a complex one, which we haven't tested and which can change fast with the wavelength. The mean index rises by 0.1559 from 656 to 486 nm, for an Abbe number of 10.4, which doesn't count, since the crystal absorbs at or near those wavelengths.", "Sunlight (AM1.5G) offers 66.8 mA/cm² above the band gap of 0.46 eV, of which a film 500 nm thick on a mirror, with no reflection at its front, absorbs 44.1 by direct transitions. With only the radiative loss of a perfect absorber with that gap, a film's efficiency would be 7.8%.", "The order of its spins splits polarisations that the given structure makes alike, so the spread of the onsets is unsure, and the birefringence may owe something to that order.", "The remaining notes are on the crystal's structure and ground state.", "The ground state's band edges weren't searched for again with spin–orbit coupling, so its gap with that may be too wide.", "In r²SCAN+rVV10, a gap as narrow as this crystal's is often half the real one, or less."]}, "run_times": {"this_property": ["HSE06 single point with band energies, 4 runs (20 atoms, 12 k-points, spin-polarised): from 2.7 min (bands at 9 k-points) to 7.1 min (bands at 15 k-points) on 32 vCPUs, summing to 16 min.", "r²SCAN+rVV10 single point with independent-particle optics (20 atoms, 60 k-points, 310 bands, k·p interpolation between the k-points, spin-polarised): 7.0 min on 16 vCPUs (AMD EPYC).", "r²SCAN+rVV10 single point with independent-particle optics (20 atoms, 60 k-points, 1 k-point for the optics, 68 empty bands, spin-polarised): 3.4 min on 16 vCPUs (AMD EPYC).", "Together these used 12 vCPU-hours."]}}